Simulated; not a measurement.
{"material": "amorphous SiO₂/largely crystalline HfO₂ with an oxide layer of 50% Nd and 50% W", "family": "dipole layers between amorphous silica and largely crystalline hafnia", "design": {"dopant": "W", "codopant": "Nd", "share": 50}, "added_cations_1e14_per_cm2": {"Nd": 3.63, "W": 3.63}, "method": "Learned potentials made this structure. NEP89 quenched the two films, and PET-MAD relaxed them, and then, with every mass set to 25 u, melted the middle of the stack at 5000 K, held it at 3200 K for 4.5 ps, cooled it to 1400 K in 9 ps and then to 100 K, and relaxed it. r²SCAN in our DFT code at 500 eV (PAW, Γ point, dipole correction) then relaxed it for up to 12 steps, towards 0.12 eV/Å. Atoms tagged 0 stayed where the potentials put them, and those tagged 2 moved as one body. The undoped stacks' and crystalline oxides' values were calculated beforehand in our DFT code, with the same PAW files. A threshold shift is the vacuum step of a blank, which is the same stack with a layer of HfO₂, less this stack's. The learned potential is poor for open 4f shells, so it melted La in place of Nd, and only the DFT relaxation tells the two apart. There Nd is trivalent, with its 4f electrons held in the core, so their levels are left out of the gap.", "check_against_measurements": "This method missed its check: for six elements, differences between mean shifts were 0.32 V off, where 0.25 was allowed and predicting no change gives 0.44. That supports a large change's direction, and not its size. The other quantities are unchecked. No measured shift was compared for Nd. No measured shift was compared for W.", "limits": "There is no silicon channel, gate metal or fixed charge, and the layer was put at the interface by hand. The potentials have no explicit long-range electrostatics. PET-MAD's energies favour large dipoles more than r²SCAN's do, so it probably exaggerates differences between layers. The slab's free faces can set its gap. The melt's height is fixed by an assumed volume for each oxide, which the added thickness mostly repeats.", "note": "This is one small glass. Its step scatters from glass to glass by 0.6 to 1.2 V, depending on the layer, so only the mean of many is a prediction. A state's shares are as our DFT code divides it among the atoms, and another division would give other shares.", "caution": "Some of these results are doubtful; see the notes after them.", "zero_of_the_shifts": "The blank only adds HfO₂ to HfO₂, which should shift nothing, yet its vacuum step lies 0.26 ± 0.05 V from that of the stack with no layer, for an unknown cause. So the zero of these shifts is unsure by about that much, and those from the blank were mostly more negative than the measured ones.", "threshold_shift_of_all_cells_V": {"mean": -0.322, "standard_error": 0.081, "cells": 128, "mean_from_the_stack_with_no_layer": -0.058}, "r2SCAN": {"vacuum_step_hafnia_less_silica_eV": -0.476, "slab_gap_eV": 3.722, "highest_filled_state_shares": {"Si": 0.0, "O": 0.95, "Hf": 0.04, "Nd": 0.0, "W": 0.0}, "lowest_empty_state_shares": {"Si": 0.05, "O": 0.42, "Hf": 0.02, "Nd": 0.01, "W": 0.5}, "threshold_shift_V": -0.917, "largest_force_left_eV_per_angstrom": 0.212, "dopants": {"Nd": {"effective_coordination_number": 5.4, "oxygen_bond_angstrom": 2.397, "share_of_its_oxygens_on_Si": 0.25, "share_of_its_oxygens_on_Hf": 0.45}, "W": {"effective_coordination_number": 4.42, "oxygen_bond_angstrom": 1.826, "share_of_its_oxygens_on_Si": 0.11, "share_of_its_oxygens_on_Hf": 0.5}}, "Si_O_Si_bridges": 44, "oxygens_on_one_Si": 7, "O_O_bonds": 0}, "structure_from_the_learned_potentials": {"cell_angstrom": [10.5, 10.5, 30.0], "elements": "Si O O O O O O O O O Si Si O Si O O O O O Si O O Si Si Si O O Si O O O O O Si Si Si Si O O O Si O Si O O Si O Si O O O O O O O Si Si O O Si O Si Si O O Si O O O O O Si Hf Hf O Hf Hf O O O Hf O Hf O O O O O O O O O O O Hf Hf O O O O O O O O O O O Hf O O O Hf O Hf Hf O Hf O O Hf O Hf Hf O O Hf O O Hf O O Hf Hf O Hf O O O Hf O Hf O O Hf Nd O W Nd O W O Nd O Nd O O O O O O O O W O O O O O O W", "tags": "01001000000011111010000110011010001111010101011010101011001001100001111011121212221222222221112211222112122112121211121212221112211121211112122111111111111111111111111111", "positions_angstrom": [[1.001, 0.464, 6.326], [0.432, 7.626, 12.325], [0.733, 9.462, 5.7], [10.414, 1.648, 5.985], [4.09, 0.294, 12.764], [9.079, 9.995, 8.663], [3.467, 5.588, 7.538], [7.79, 6.24, 5.338], [2.524, 7.428, 5.713], [0.857, 7.606, 7.651], [3.625, 1.691, 6.79], [9.263, 5.832, 5.921], [9.02, 1.753, 12.441], [4.902, 1.458, 12.011], [6.492, 1.108, 12.165], [6.97, 3.664, 12.251], [8.509, 6.166, 12.033], [1.061, 4.887, 7.888], [0.125, 10.256, 13.251], [0.24, 6.236, 8.281], [2.949, 3.075, 7.276], [9.174, 3.035, 8.018], [0.988, 7.881, 6.049], [8.928, 5.786, 10.614], [2.96, 5.157, 11.079], [4.939, 6.402, 5.39], [7.831, 2.153, 5.96], [10.471, 0.979, 12.196], [10.272, 6.247, 9.871], [4.55, 7.909, 7.47], [0.761, 8.801, 9.892], [6.599, 3.22, 8.018], [0.977, 0.293, 7.932], [2.572, 4.368, 8.151], [7.628, 2.212, 11.8], [0.136, 10.186, 9.259], [1.451, 7.976, 11.148], [7.275, 9.043, 10.526], [10.41, 6.859, 5.328], [5.202, 8.427, 12.236], [3.802, 6.824, 6.505], [7.854, 2.331, 10.199], [9.294, 2.764, 6.394], [8.042, 4.849, 9.695], [5.089, 1.95, 6.122], [5.739, 8.488, 10.709], [2.777, 4.227, 9.743], [7.906, 3.385, 8.995], [2.121, 4.564, 12.345], [3.947, 0.714, 8.023], [4.654, 1.547, 10.402], [9.305, 6.053, 7.545], [0.052, 0.652, 10.571], [6.349, 5.993, 7.5], [2.355, 6.64, 10.712], [5.397, 4.259, 12.612], [7.565, 9.588, 8.994], [6.233, 4.165, 5.563], [2.58, 9.014, 11.671], [6.339, 5.727, 5.893], [6.504, 0.295, 8.768], [4.948, 0.435, 9.246], [3.775, 9.184, 12.695], [2.498, 0.951, 5.878], [7.126, 8.416, 7.975], [6.422, 2.822, 6.431], [9.533, 4.225, 5.668], [10.154, 4.078, 13.687], [5.7, 7.134, 9.81], [4.544, 5.082, 11.467], [4.695, 9.498, 9.963], [5.906, 7.376, 8.205], [10.499, 0.295, 19.15], [5.376, 3.379, 20.453], [6.424, 6.741, 16.167], [8.786, 7.207, 24.243], [5.246, 8.401, 20.507], [1.783, 8.462, 22.659], [3.401, 9.636, 21.0], [1.786, 0.487, 22.853], [3.535, 9.874, 23.142], [5.285, 8.462, 22.661], [8.653, 3.265, 20.587], [0.039, 6.058, 24.666], [3.535, 3.251, 24.614], [8.786, 5.735, 22.857], [0.036, 8.497, 24.615], [5.284, 3.211, 22.657], [7.032, 3.25, 24.613], [7.035, 8.5, 24.618], [3.537, 0.811, 24.667], [1.712, 9.558, 18.886], [5.665, 1.609, 18.075], [7.044, 7.433, 19.906], [3.536, 4.622, 23.142], [0.036, 9.872, 23.145], [2.869, 1.307, 17.538], [3.976, 2.87, 15.955], [0.036, 3.249, 24.612], [7.035, 0.81, 24.672], [1.786, 3.212, 22.657], [1.477, 1.393, 20.009], [8.522, 3.843, 18.606], [3.536, 6.06, 24.67], [10.436, 7.136, 20.275], [8.785, 8.462, 22.661], [5.288, 0.486, 22.853], [9.945, 8.281, 13.976], [5.159, 4.506, 18.886], [5.284, 5.736, 22.854], [5.209, 9.986, 19.269], [7.035, 9.872, 23.147], [8.015, 8.56, 14.045], [1.787, 7.207, 24.241], [1.933, 3.049, 16.823], [0.054, 4.04, 20.914], [7.151, 0.393, 19.229], [8.785, 0.486, 22.858], [6.848, 2.01, 20.353], [5.286, 1.957, 24.241], [7.078, 9.695, 21.016], [8.785, 1.958, 24.242], [5.285, 7.207, 24.243], [7.034, 6.061, 24.667], [3.822, 2.052, 20.397], [3.325, 0.433, 19.374], [3.506, 4.532, 20.99], [0.036, 0.81, 24.668], [1.787, 1.959, 24.24], [2.322, 4.042, 18.648], [0.07, 9.609, 20.986], [1.71, 8.137, 20.385], [7.034, 4.623, 23.142], [0.106, 4.11, 16.974], [0.037, 4.623, 23.142], [0.468, 8.719, 15.698], [7.062, 4.466, 21.077], [8.865, 9.535, 18.994], [8.857, 8.262, 20.557], [1.788, 5.737, 22.851], [3.618, 5.742, 19.214], [3.532, 8.501, 24.612], [8.785, 3.212, 22.659], [1.907, 3.238, 20.51], [1.976, 10.288, 15.37], [2.023, 6.852, 18.633], [1.294, 3.568, 13.729], [0.194, 6.618, 17.119], [6.857, 9.058, 17.368], [4.886, 1.41, 16.483], [3.53, 8.762, 14.199], [7.937, 5.292, 14.332], [1.978, 4.478, 15.166], [6.069, 9.067, 14.941], [5.02, 7.217, 18.556], [9.217, 1.436, 20.107], [9.731, 6.54, 14.99], [1.132, 2.088, 12.478], [4.25, 10.196, 16.257], [8.498, 6.745, 17.898], [5.688, 5.178, 13.849], [1.394, 2.089, 15.0], [9.136, 2.862, 17.236], [4.552, 2.85, 12.746], [6.188, 1.079, 15.323], [8.27, 3.336, 15.777], [8.244, 1.31, 17.651], [3.586, 7.15, 20.695], [0.25, 1.69, 17.476], [6.79, 7.343, 17.814]]}, "structure_after_r2SCAN": {"cell_angstrom": [10.5, 10.5, 30.0], "elements": "Si O O O O O O O O O Si Si O Si O O O O O Si O O Si Si Si O O Si O O O O O Si Si Si Si O O O Si O Si O O Si O Si O O O O O O O Si Si O O Si O Si Si O O Si O O O O O Si Hf Hf O Hf Hf O O O Hf O Hf O O O O O O O O O O O Hf Hf O O O O O O O O O O O Hf O O O Hf O Hf Hf O Hf O O Hf O Hf Hf O O Hf O O Hf O O Hf Hf O Hf O O O Hf O Hf O O Hf Nd O W Nd O W O Nd O Nd O O O O O O O O W O O O O O O W", "tags": "01001000000011111010000110011010001111010101011010101011001001100001111011121212221222222221112211222112122112121211121212221112211121211112122111111111111111111111111111", "positions_angstrom": [[1.001, 0.464, 6.326], [0.546, 7.771, 12.246], [0.733, 9.462, 5.7], [10.414, 1.648, 5.985], [4.169, 0.409, 12.73], [9.079, 9.995, 8.663], [3.467, 5.588, 7.538], [7.79, 6.24, 5.338], [2.524, 7.428, 5.713], [0.857, 7.606, 7.651], [3.625, 1.691, 6.79], [9.263, 5.832, 5.921], [9.047, 1.82, 12.441], [4.918, 1.586, 11.938], [6.511, 1.211, 12.197], [7.004, 3.779, 12.163], [8.28, 6.554, 11.787], [1.061, 4.887, 7.888], [0.481, 10.608, 13.162], [0.24, 6.236, 8.281], [2.949, 3.075, 7.276], [9.174, 3.035, 8.018], [0.988, 7.881, 6.049], [8.884, 5.898, 10.546], [3.099, 5.352, 10.917], [4.939, 6.402, 5.39], [7.831, 2.153, 5.96], [10.566, 1.235, 12.077], [10.282, 6.272, 9.863], [4.55, 7.909, 7.47], [0.778, 8.874, 9.832], [6.599, 3.22, 8.018], [0.977, 0.293, 7.932], [2.572, 4.368, 8.151], [7.67, 2.318, 11.804], [0.124, 10.235, 9.244], [1.547, 8.1, 11.056], [7.249, 9.09, 10.531], [10.41, 6.859, 5.328], [5.189, 8.558, 12.283], [3.802, 6.824, 6.505], [7.856, 2.328, 10.193], [9.294, 2.764, 6.394], [8.076, 4.842, 9.694], [5.089, 1.95, 6.122], [5.715, 8.53, 10.734], [2.852, 4.273, 9.717], [7.906, 3.385, 8.995], [2.232, 4.878, 12.182], [3.947, 0.714, 8.023], [4.709, 1.609, 10.337], [9.305, 6.053, 7.545], [0.037, 0.75, 10.5], [6.349, 5.993, 7.5], [2.462, 6.805, 10.499], [5.439, 4.388, 12.518], [7.565, 9.588, 8.994], [6.233, 4.165, 5.563], [2.671, 9.158, 11.528], [6.339, 5.727, 5.893], [6.504, 0.295, 8.768], [4.958, 0.44, 9.231], [3.718, 9.311, 12.712], [2.498, 0.951, 5.878], [7.126, 8.416, 7.975], [6.422, 2.822, 6.431], [9.533, 4.225, 5.668], [10.009, 4.559, 13.12], [5.687, 7.181, 9.812], [4.666, 5.221, 11.319], [4.692, 9.523, 9.947], [5.906, 7.376, 8.205], [10.527, 0.954, 18.68], [5.422, 4.075, 19.912], [6.48, 7.492, 15.544], [8.811, 7.924, 23.704], [5.264, 9.091, 19.99], [1.808, 9.179, 22.12], [3.406, 10.342, 20.468], [1.811, 1.204, 22.314], [3.56, 10.591, 22.603], [5.31, 9.179, 22.122], [8.686, 4.005, 20.05], [0.063, 6.775, 24.127], [3.56, 3.968, 24.075], [8.81, 6.452, 22.318], [0.06, 9.214, 24.076], [5.309, 3.928, 22.118], [7.056, 3.967, 24.074], [7.06, 9.217, 24.079], [3.562, 1.528, 24.128], [1.779, 10.269, 18.339], [5.575, 2.332, 17.625], [7.007, 8.163, 19.399], [3.561, 5.34, 22.603], [0.06, 10.589, 22.606], [2.906, 1.914, 17.008], [3.918, 3.66, 15.547], [0.061, 3.966, 24.072], [7.059, 1.527, 24.133], [1.811, 3.929, 22.118], [1.52, 2.11, 19.47], [8.401, 4.492, 18.059], [3.561, 6.777, 24.13], [10.418, 7.882, 19.546], [8.81, 9.179, 22.122], [5.312, 1.203, 22.314], [10.12, 8.664, 13.856], [5.208, 5.215, 18.355], [5.309, 6.454, 22.315], [5.222, 10.656, 18.739], [7.06, 10.59, 22.608], [8.305, 9.314, 13.733], [1.812, 7.924, 23.702], [1.9, 3.666, 16.4], [0.084, 4.796, 20.366], [7.121, 1.078, 18.709], [8.809, 1.203, 22.319], [6.905, 2.712, 19.832], [5.311, 2.675, 23.702], [7.096, 10.418, 20.497], [8.81, 2.675, 23.703], [5.31, 7.925, 23.704], [7.059, 6.778, 24.128], [3.843, 2.77, 19.917], [3.367, 1.158, 18.887], [3.542, 5.251, 20.458], [0.061, 1.527, 24.129], [1.812, 2.676, 23.701], [2.378, 4.733, 18.142], [0.104, 10.285, 20.455], [1.753, 8.84, 19.825], [7.059, 5.34, 22.603], [0.107, 4.693, 16.74], [0.061, 5.34, 22.602], [0.488, 9.123, 15.621], [7.082, 5.185, 20.542], [8.844, 10.26, 18.499], [8.819, 8.957, 20.007], [1.813, 6.454, 22.312], [3.664, 6.437, 18.682], [3.556, 9.218, 24.073], [8.81, 3.929, 22.12], [1.941, 3.947, 19.998], [1.986, 10.74, 15.257], [2.082, 7.562, 18.15], [1.142, 4.0, 13.384], [0.122, 7.143, 16.947], [6.877, 9.81, 16.79], [4.876, 2.198, 15.977], [3.206, 9.017, 14.161], [7.909, 5.788, 14.01], [1.726, 5.018, 14.786], [6.413, 10.104, 14.422], [5.012, 7.93, 17.964], [9.313, 2.214, 19.548], [9.652, 6.987, 14.798], [1.059, 2.514, 12.111], [4.356, 10.98, 15.61], [8.399, 7.433, 17.443], [5.682, 5.301, 13.758], [1.356, 2.572, 14.629], [9.138, 3.437, 16.799], [4.556, 2.995, 12.605], [6.286, 1.987, 14.897], [8.428, 3.896, 15.262], [8.165, 1.924, 17.126], [3.63, 7.851, 20.174], [0.233, 2.242, 16.98], [6.745, 8.071, 17.199]]}, "notes_on_the_results": {"known_limit": "Where our DFT code holds a lanthanide's 4f shell in the core, it uses pslibrary's PAW files with an added f projector. That projector was set by agreement with VASP, so a repeat in VASP isn't wholly independent. "}, "run_times": ["melt and quench of 2 cells with the learned potential PET-MAD, 64 runs (170 atoms): 2,180 to 5,684 s each on 4 vCPUs (AMD EPYC, Intel Xeon).", "r²SCAN relaxation in our DFT code, 128 runs (170 atoms): 143 to 1,262 s each on 16 vCPUs (AMD EPYC, Intel Xeon).", "HSE06 single point in our DFT code, 4 runs (170 atoms): 430 to 771 s each on 16 vCPUs (AMD EPYC, Intel Xeon)."]}